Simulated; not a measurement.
{"formula": "Sc4Rh2PdCu", "space_group": "R-3m", "property": "plasma frequency and Fermi velocity", "method": {"name": "r²SCAN", "program": "The DFT code and BoltzTraP2 26.3.1", "known_error": "In our tests on 28 metals, its plasma frequencies missed the measured ones by 13% in the median and were mostly too high, most of all in the magnets Fe and FeSn, at 1.7 and 2.6 times the measured."}, "notes": ["BoltzTraP2 interpolated the bands from 396 irreducible k-points. The sums over the Fermi surface are at 300 K, without spin–orbit coupling. The plasma frequency is Drude's, unscreened. All electrons are taken to have one mean free path λ, which isn't calculated. Correlations that make electrons heavier are left out."], "values": {"plasma_frequency_eV": 4.86, "rms_fermi_velocity_1e5_m_per_s": 5.24, "resistivity_times_mean_free_path_1e-16_ohm_m2": 11.4, "lowest_plasma_frequency_eV": 4.85, "highest_plasma_frequency_eV": 4.88, "resistivity_times_mean_free_path_along_best_axis_1e-16_ohm_m2": 11.2, "resistivity_times_mean_free_path_along_worst_axis_1e-16_ohm_m2": 11.6}, "structure": {"cell": {"a": 4.575, "c": 22.49}, "sites": [["Sc", "6c", 0, 0, 0.1258], ["Sc", "6c", 0, 0, 0.376], ["Rh", "6c", 0, 0, 0.2499], ["Pd", "3a", 0, 0, 0], ["Cu", "3b", 0, 0, 0.5]], "relaxed_in": "r²SCAN", "starting_structure": "a calculated one from the Alexandria database"}, "ground_state": {"method": "r²SCAN", "program": "dft", "energy_above_hull_meV_per_atom": 14, "magnetic_order": "none"}, "notes_on_the_results": {"notes": ["The plasma frequency is 4.85 eV in the ab plane and 4.88 along c, with a root mean square of 4.86. On their own k-mesh, these sums have 0.56 states per eV and atom at the Fermi level.", "The resistivity times λ is 11.6 × 10⁻¹⁶ Ω m² in the ab plane and 11.2 along c, with a harmonic mean of 11.4."]}, "run_times": {"this_property": ["r²SCAN single point with band energies, 2 runs (8 atoms, 392 k-points): 15 s (bands at 58 k-points) and 21 s (bands at 144 k-points) on 4 vCPUs (AMD EPYC).", "r²SCAN single point with band energies, 3 runs (8 atoms, 392 k-points): from 12 s (bands at 396 k-points) to 15 s (bands at 320 k-points) on 16 vCPUs (AMD EPYC), summing to 40 s.", "BoltzTraP2, band interpolation and Boltzmann transport, 3 runs (8 atoms, 4 bands): from 5 s (58 irreducible k-points) to 6 s (396 irreducible k-points) on 4 vCPUs (AMD EPYC), summing to 16 s.", "Together these used 14 vCPU-minutes."]}}